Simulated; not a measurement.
{"formula": "Cd5ZnO6", "space_group": "C2/m", "property": "pair of antisites", "of": {"defect": "Cd and Zn on each other's sites", "charge": 0}, "method": {"name": "r²SCAN supercell, relaxed in a fixed cell", "program": "dft", "known_error": "It wasn't checked against measurement; in our tests larger cells changed it by up to 0.52 eV, and may change it by more where the two atoms aren't neighbours or leave their sites."}, "notes": ["Two nearby atoms of unlike elements, from among Cd and Zn, were exchanged in a supercell of 96 atoms that repeats every 11.3 Å, and all atoms were relaxed in the fixed cell.", "Only the neutral defect was calculated, though in a crystal with a gap a charged one may cost less.", "An element's sites are numbered in the order in which the structure lists them.", "The remaining notes are on the crystal's structure and ground state.", "The gap of an oxide of Zn, Cd, In or tetravalent Sn in r²SCAN is often half the real one."], "structure": {"cell": {"a": 5.679, "b": 9.861, "c": 5.672, "beta": 109.41}, "sites": [["Cd", "2a", 0, 0, 0], ["Cd", "4g", 0, 0.334, 0], ["Cd", "4h", 0, 0.1668, 0.5], ["Zn", "2d", 0, 0.5, 0.5], ["O", "4i", 0.2675, 0, 0.7306], ["O", "8j", 0.2413, 0.3411, 0.7446]], "relaxed_in": "r²SCAN", "starting_structure": "a calculated one from the Alexandria database"}, "values": {"energy_to_exchange_two_nearby_atoms_eV": 0.0}, "ground_state": {"method": "r²SCAN", "program": "dft", "energy_above_hull_meV_per_atom": 43, "magnetic_order": "none"}, "notes_on_the_results": {"notes": ["The cheapest pair is Cd2–Zn (3.27 Å), whose exchange takes 0.00 eV.", "The mean distance to the atoms that were nearest to each site goes from 2.35 to 2.24 Å with Zn on Cd2's site (6 O, which end at 2.04 to 2.72 Å) and from 2.20 to 2.33 Å with Cd on Zn's site (6 O). Those atoms are each site's nearest before the swap, and needn't be so afterwards.", "The crystal's gap in r²SCAN is 0.20 eV, and the swap leaves no level deep in it, and no free electrons or holes.", "A learned potential (PET-OMat) gave DFT its first guesses. It also pushed the atoms around this pair to look for other minima, and the lowest that it reached in that way led DFT to a higher form. Also relaxed: Cd2–Zn (3.27 Å) from a pushed guess, 0.02 eV higher; Cd3–Zn (3.28 Å), 0.06 eV higher; Cd1–Zn (3.28 Å), 0.08 eV higher."]}, "run_times": {"this_property": ["The learned potential PET-OMat, relaxations of a supercell with an antisite pair (96 atoms, 3 defect positions): 52 s on 16 vCPUs (Intel Xeon).", "r²SCAN relaxation in a fixed cell, 4 runs (96 atoms, 8 k-points): from 4 s (3 steps) to 5 s (6 steps) on one H100 GPU, summing to 19 s.", "r²SCAN relaxation in a fixed cell (96 atoms, 8 k-points, 5 steps): 73 s on 16 vCPUs (AMD EPYC).", "r²SCAN single point, 9 runs (96 atoms): from 69 s (8 k-points, spin-polarised) to 3.3 min (36 k-points) on 16 vCPUs, summing to 17 min.", "r²SCAN single point, 3 runs (96 atoms): from 5 s (8 k-points, spin-polarised) to 5 s (36 k-points) on one H100 GPU, summing to 15 s.", "r²SCAN single point (12 atoms, 64 k-points): 10 s on 4 vCPUs (Intel Xeon 6975P-C).", "Together these used 5.1 vCPU-hours and 34 s of an H100.", "Its runs, timed or not, include those on the perfect crystal."]}}